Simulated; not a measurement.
{"material": "amorphous Ge₃₉Se₅₄Te₇", "nominal_atomic_percent": {"Ge": 39.0, "Se": 54.0, "Te": 7.0}, "how_its_cells_were_made": "A learned potential (a NEP) cooled 6 melts of about 100 atoms (starting temperature 1200 K) at 0.7 K/ps, under 0.3 GPa, and another, PET-MAD, annealed them. VASP, in r²SCAN+rVV10 without spin, then relaxed each glass's atoms and volume at 0 K. The melts were cooled under a load, which was chosen to bring six trial glasses near their measured densities. So fast a quench leaves more disorder than a real glass has, and the composition may really crystallise or unmix.", "cell": "Number 3 of 6. One cell's values scatter about the glass's.", "atoms_in_the_cell": {"Ge": 39, "Se": 54, "Te": 7}, "structure": {"method": "A learned potential's quench, last relaxed in r²SCAN+rVV10 by our DFT code.", "cubic_cell_side_angstrom": 14.352, "positions_angstrom": {"Ge": [[10.14, 5.71, 4.65], [6.94, 7.03, 9.88], [12.51, 4.52, 11.77], [2.91, 10.37, 6.98], [1.76, 10.43, 10.69], [6.18, 12.02, 7.93], [7.77, 6.99, 1.02], [3.57, 13.43, 13.9], [8.23, 13.8, 2.02], [5.1, 13.34, 11.46], [11.76, 13.24, 10.49], [8.11, 4.28, 11.56], [1.74, 12.69, 1.46], [4.95, 0.4, 2.96], [8.3, 14.14, 11.21], [5.41, 5.06, 2.75], [5.35, 8.63, 2.74], [0.38, 12.96, 8.52], [7.3, 10.63, 9.66], [9.74, 12.16, 6.52], [10.4, 13.06, 13.93], [0.28, 7.89, 5.69], [12.02, 12.64, 2.72], [1.62, 9.92, 14.21], [4.19, 2.67, 5.31], [1.02, 1.8, 3.1], [11.34, 8.56, 4.37], [0.13, 7.5, 12.09], [13.94, 1.91, 9.81], [6.8, 5.12, 6.58], [3.14, 2.37, 0.07], [9.2, 8.44, 7.13], [10.58, 4.77, 0.66], [4.77, 6.94, 13.93], [6.51, 3.74, 8.55], [13.95, 4.88, 5.21], [1.76, 4.19, 11.66], [11.59, 2.62, 2.86], [14.32, 10.16, 3.41]], "Se": [[9.17, 0.6, 13.22], [8.9, 6.61, 11.0], [9.29, 3.44, 2.06], [11.78, 3.86, 5.27], [8.95, 11.74, 0.84], [0.07, 6.11, 7.22], [12.12, 14.13, 0.83], [1.69, 6.36, 10.7], [6.96, 7.47, 7.42], [2.83, 0.12, 3.92], [7.57, 13.44, 6.71], [14.23, 12.7, 3.62], [1.48, 12.79, 10.62], [12.23, 6.83, 11.9], [10.07, 7.12, 0.53], [6.51, 8.92, 0.41], [4.33, 12.7, 9.22], [5.81, 8.99, 10.55], [13.12, 0.52, 11.59], [5.06, 0.96, 0.51], [3.75, 6.87, 1.91], [7.3, 11.95, 11.73], [1.87, 2.57, 9.93], [3.83, 4.04, 12.86], [2.44, 3.51, 1.98], [12.66, 11.84, 8.76], [8.65, 3.22, 9.34], [2.45, 8.79, 5.25], [2.35, 9.07, 8.83], [5.15, 10.66, 6.26], [14.33, 3.83, 13.16], [10.52, 3.68, 12.79], [3.27, 10.01, 12.46], [6.63, 5.23, 14.32], [12.72, 4.45, 1.53], [8.51, 4.02, 5.49], [6.36, 1.03, 10.91], [11.19, 11.67, 12.18], [0.19, 11.75, 14.06], [13.95, 9.57, 11.11], [9.84, 14.09, 9.4], [1.2, 3.17, 5.22], [10.82, 6.81, 6.91], [14.13, 0.78, 7.74], [7.24, 6.86, 3.34], [6.27, 2.06, 3.93], [1.71, 12.39, 6.65], [1.8, 0.76, 13.38], [5.4, 5.26, 10.09], [13.13, 9.78, 5.79], [14.13, 6.74, 3.67], [0.75, 7.7, 0.01], [12.51, 3.78, 9.51], [2.75, 10.39, 1.86]], "Te": [[9.75, 9.83, 9.27], [4.51, 5.41, 5.43], [6.06, 12.45, 2.8], [8.97, 9.95, 4.99], [11.84, 10.14, 2.06], [4.94, 1.9, 7.8], [10.17, 13.74, 4.24]]}}, "density": {"method": "The volume that VASP's r²SCAN+rVV10 gave after the learned potential's quench.", "known_error": "It was about 4% under the measured density in 32 chalcogenide glasses and films.", "g_per_cm3": 4.49}, "thermal_conductivity": {"method": "Calculated by the harmonic theory of Allen and Feldman, in r²SCAN+rVV10 without spin, by our plane-wave PAW DFT code. That relaxed the cell's atoms again at its volume, to 0.003 eV/Å, and found its force constants by perturbation theory, at 300 eV and Γ. They were interpolated to 4×4×4 wavevectors, with the long-ranged forces of the Born charges. A mode's diffusivity sums its couplings to the others by the heat flux, and we gave that sum's delta function a Gaussian's standard deviation of 0.4 meV, which is four spacings of the lower half of the modes. The modes have Bose–Einstein statistics, and the structure is frozen at every temperature. Anharmonicity, the long free paths of sound waves, any electrons' heat and a film's interfaces are left out.", "known_error": "It usually reads low, and it failed its check on changes. For about 35 chalcogenide glasses and films at room temperature, it gave a median of about 0.75 of the measured value, and 0.6 to 1.15 for eight in ten. Most bulk selenides read about 0.7, as did Ge₂Sb₂Te₅, the best-measured film, while one laboratory's films and two Te-rich glasses mostly read high. It followed the changes among bulk Ge–Ga–Se glasses, but among like tellurides it did worse than assuming none. Other temperatures are unchecked, and many such glasses soften or crystallise below 600 K.", "at_300_k_w_per_m_k": 0.149, "along_x_y_and_z_at_300_k_w_per_m_k": [0.15, 0.154, 0.143], "by_temperature_w_per_m_k": {"100 K": 0.133, "150 K": 0.142, "200 K": 0.146, "250 K": 0.148, "300 K": 0.149, "400 K": 0.15, "500 K": 0.151, "600 K": 0.151}}, "dielectric_response": {"method": "Perturbation theory in r²SCAN+rVV10 by our DFT code, on one shifted k-point, with the ions' part from the harmonic modes at Γ. One soft mode can dominate that part in a cell.", "known_error": "These weren't checked against measurements, and defect levels in a quenched cell's gap can inflate them. In 99 chalcogenide cells the electronic constant was a median 6% above that of a method in VASP, and the static one 9%. In this cell, the program warned that the k-points may be too few for this response.", "electronic_dielectric_constant": 7.83, "static_dielectric_constant": 13.3, "mean_born_charges_e": {"Ge": 2.27, "Se": -1.48, "Te": -1.2}}, "run_times": ["r²SCAN+rVV10 relaxation, perturbation theory with a field and Allen–Feldman sums in our DFT code (100 atoms): 1,064 s on 16 vCPUs (AMD EPYC)."]}